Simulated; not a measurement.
{"formula": "RbKLiAlF6", "space_group": "R-3m", "property": "relaxed structure and formation energy", "method": {"name": "r²SCAN", "program": "dft", "known_error": "On oxides and halides in our tests, it missed measured formation enthalpies by 0.07 eV per atom and volumes by 1% on average. Its competing phases and elements may have used any of our builds. Put on one zero, their energies agreed within 0.13 meV per atom in nine of ten, but about one magnetic run in fifty ended in another state."}, "notes": ["A learned potential took the relaxation's first steps, and DFT finished it. No distortion of lower symmetry was looked for, except any that an order of spins or orbitals brings, so the crystal may be unstable against one.", "The hull is built from a list of measured and predicted phases of these elements, in the same method. Most of those were relaxed by a learned potential and then loosely by DFT, which in a few left the potential's cell as it was.", "A label such as Al1 counts that element's sites, in the structure's order.", "Our list of phases has no other structure of this formula, so none was compared.", "The gap of a halide in r²SCAN is typically 25 to 35% too narrow, by our tests."], "structure": {"cell": {"a": 5.693, "c": 27.683}, "sites": [["Rb", "6c", 0, 0, 0.2176], ["K", "6c", 0, 0, 0.3718], ["Li", "6c", 0, 0, 0.0963], ["Al", "3a", 0, 0, 0], ["Al", "3b", 0, 0, 0.5], ["F", "18h", 0.1467, 0.8533, 0.9611], ["F", "18h", 0.1518, 0.8482, 0.5378]], "relaxed_in": "r²SCAN", "before_relaxation": {"source": "a calculated one from the Open Quantum Materials Database", "space_group": "R-3m", "cell": {"a": 5.563, "c": 27.155}, "sites": [["Rb", "6c", 0, 0, 0.217], ["K", "6c", 0, 0, 0.3724], ["Li", "6c", 0, 0, 0.0965], ["Al", "3a", 0, 0, 0], ["Al", "3b", 0, 0, 0.5], ["F", "18h", 0.1509, 0.8491, 0.9605], ["F", "18h", 0.1547, 0.8453, 0.5386]]}}, "values": {"formation_energy_eV_per_atom": -3.477, "energy_above_hull_meV_per_atom": 4, "cohesive_energy_eV_per_atom": 4.68, "band_gap_eV": 8.54, "gap_is_direct": true, "least_direct_gap_eV": 8.54, "density_g_per_cm3": 3.49, "volume_Å3_per_atom": 12.95, "magnetic_order": "none", "dimensions_of_bonding": 3, "is_polar": false, "nearest_neighbours_Å": {"Al–F": 1.8, "Li–F": 2.0, "Rb–F": 2.81, "K–F": 2.82}, "neighbours": {"Rb": "12 F (3 at 2.81, 6 at 2.87 and 3 at 3.04 Å) [RbF₁₂ cuboctahedron]", "K": "12 F (3 at 2.82, 6 at 2.85 and 3 at 2.92 Å) [KF₁₂ anticuboctahedron]", "Li": "6 F (3 at 2.00 and 3 at 2.15 Å) [LiF₆ octahedron, angles 71 to 101°]", "Al1 and Al2": "6 F at 1.80 to 1.83 Å [AlF₆ octahedron]", "F1": "1 Al at 1.80 Å, 1 Li at 2.15 Å, 1 Rb at 2.81 Å and 3 K (1 at 2.82 and 2 at 2.85 Å)", "F2": "1 Al at 1.83 Å, 1 Li at 2.00 Å, 3 Rb (2 at 2.87 and 1 at 3.04 Å) and 1 K at 2.92 Å"}, "shortest_distances_of_other_pairs_Å": {"Li–Al": 2.67, "Rb–Li": 3.33, "K–Al": 3.46, "Rb–Al": 3.58, "K–Li": 3.66, "K–K": 3.92, "Rb–K": 3.92}, "lowest_mixture_of_other_formulas": [{"formula": "K2LiAlF6", "space_group": "Fm-3m", "share_of_atoms": 0.5, "formation_energy_eV_per_atom": -3.493, "structure_is_from": "the Materials Project"}, {"formula": "Rb2LiAlF6", "space_group": "R-3m", "share_of_atoms": 0.5, "formation_energy_eV_per_atom": -3.469, "structure_is_from": "OQMD"}], "energy_above_that_mixture_meV_per_atom": 4}, "notes_on_the_results": {"notes": ["Through its 6 F, Li shares a face with 1 Al, and corners with 3 Al. Through its 6 F, Al1 shares faces with 2 Li. Through its 6 F, Al2 shares corners with 6 Li. That count leaves out Rb and K.", "The formation energy is relative to bcc Rb, bcc K, bcc Li, fcc Al and F₂ molecules.", "No moments survive from a start with parallel spins.", "The band gap is direct, at Γ."]}, "run_times": {"relaxation_and_ground_state": ["The learned potential PET-MAD, first guess at the structure, which DFT may not use (20 atoms): 11 s on 4 vCPUs (AMD EPYC).", "r²SCAN single point, 2 runs (20 atoms): 14 s (32 k-points, spin-polarised) and 38 s (196 k-points) on 4 vCPUs (Intel Xeon).", "r²SCAN relaxation (20 atoms, 32 k-points, 4 steps): 17 s on 4 vCPUs (Intel Xeon).", "r²SCAN single point with band energies (20 atoms, 32 k-points, bands at 46 k-points): 9 s on 16 vCPUs (Intel Xeon).", "r²SCAN single point with band energies (20 atoms, 32 k-points, bands at 7 k-points): 12 s on 4 vCPUs (Intel Xeon).", "Together these used 8.5 vCPU-minutes."]}}